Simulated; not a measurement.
{"formula": "MgTi2Ir3", "space_group": "P4/mmm", "property": "optical response and colour of a metal", "method": {"name": "r²SCAN", "program": "dft", "known_error": "In our tests on 21 metals, its reflectance near 633 nm missed the measured one by 4 percentage points in the median, but by 19 to 28 in copper, TiN and AuAl₂, and in an earlier test by 38 in VN."}, "notes": ["The spectrum is that of independent particles, without local fields or spin–orbit coupling. The free electrons' damping isn't calculated, but taken as 0.1 eV. The transitions between bands are smeared by 0.1 eV, and their lifetimes, which would smooth peaks and dips, are left out.", "A reflectance is a flat surface's at normal incidence, and the colour is that of its mirror reflection in daylight. They and ε are means over polarisations. The film is free-standing and has that mean ε, and the sunlight is AM1.5G. The sphere is far smaller than the wavelength, and a value for a range is a mean over photon energy. The dip is the lowest clear local minimum from 390 to 750 nm, and its place is only rough.", "The lowest plasmon is taken as the first energy at which ε₁ rises through zero with an ε₂ under 2, or under 5 if that zero is sharp. The strongest peak of energy loss can lie far higher. Over 8 eV ε₁ often grazes zero, so the plasmon can be many eV wide, and another zero could have counted. Its energy hasn't been tested against measurement."], "values": {"unscreened_plasma_energy_of_free_electrons_eV": 4.79, "least_unscreened_plasma_energy_over_polarisations_eV": 3.66, "polarisation_of_plasmon_and_onset": "along c", "lowest_plasmon_eV": 14.16, "interband_onset_eV": null, "reflectance_percent": {"450 nm": 52, "550 nm": 51, "633 nm": 52, "650 nm": 52}, "permittivity_at_633_nm": {"ε1": 11, "ε2": 24}, "dip_in_reflectance": {"wavelength_nm": 510, "reflectance_percent": 49}, "interband_ε2": {"0.5 eV": 25, "0.75 eV": 29, "1 eV": 31, "1.25 eV": 24, "1.5 eV": 18, "2 eV": 24, "3 eV": 22, "5 eV": 13}, "colour_CIELAB": {"L*": 77, "a*": 2, "b*": -1, "C*": 2}, "sunlight_absorbed_by_an_opaque_piece_percent": 43, "daylight_through_a_10_nm_film_percent": 18, "width_of_hyperbolic_range_eV": 0.0, "absorption_of_a_small_sphere_in_water_um2_per_um3": {"400 to 700 nm": 10, "700 to 1350 nm": 4.2}, "mean_interband_ε2_from_800_to_2500_nm": 26}, "structure": {"cell": {"a": 2.999, "c": 9.993}, "sites": [["Mg", "1a", 0, 0, 0], ["Ti", "2g", 0, 0, 0.3289], ["Ir", "1d", 0.5, 0.5, 0.5], ["Ir", "2h", 0.5, 0.5, 0.1793]], "relaxed_in": "r²SCAN", "starting_structure": "a calculated one from the Alexandria database"}, "ground_state": {"method": "r²SCAN", "program": "dft", "energy_above_hull_meV_per_atom": 35, "magnetic_order": "none"}, "notes_on_the_results": {"notes": ["The free electrons' plasma energy is 4.79 eV (3.7 across c and 6.5 along c). The plasmon is given for light polarised along c, where the crystal conducts best. That polarisation's ε₁ first rises through zero at 1.98 eV, but with an ε₂ of 10 that is too damped to count as a plasmon. The lowest zero that is sharp, or has little loss, is the plasmon at 14.16 eV.", "Up to 8 eV, the mean ε₂ of the transitions between bands has a local peak of 26 at 2.1 eV. For light polarised along c, the ε₂ of the transitions between bands is already over 1 at 0.3 eV, the lowest energy that is looked at, so no onset is given. A clear window, in which it stays under 1 just above the plasmon, is looked for only where the plasmon lies under 5 eV.", "At 633 nm, by axis, ε is 17 + 30i across c and −0.38 + 10i along c. Depending on the polarisation, it reflects 56% across c and 43% along c, a contrast of 12 points by the unrounded values.", "The absorption of a small sphere of it in water has no strong, clear peak between 0.5 and 5 eV, but rises to 38 μm² per μm³ by 5 eV. The sphere's plasmon needs ε₁ near −3.5 and a small ε₂.", "From 0.62 eV to 1.97 eV, ε₁ is negative for one polarisation and positive for another, and that is the widest of several such stretches. But to count as hyperbolic it has to be larger in size than ε₂ in both, and no such range is 0.05 eV wide. Within that stretch it comes nearest at 1.60 eV, where ε is 21 + 23i across c and −13 + 12i along c."]}, "run_times": {"this_property": ["r²SCAN single point with independent-particle optics (6 atoms, 600 k-points, 300-point k-mesh for the optics, 97 bands, k·p interpolation between the k-points): 61 s on 4 vCPUs (AMD EPYC)."]}}